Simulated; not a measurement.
{"formula": "NiSc2B4O10", "space_group": "P2_1/c", "property": "Bader charges", "method": {"name": "r²SCAN+U (U = 2.4 eV on Ni), with Bader's analysis of the density", "program": "our DFT code", "known_error": "In our tests on over 100 crystals, our DFT code's and VASP's mean charges of an element differed by 0.01 e in the median, and by about 0.3 e at most, in perchlorates, where our DFT code's match a calculation with all the electrons."}, "notes": ["Sites are numbered by element in the order of the structure's list, and are given only where an element's atoms differ by 0.05 e or more.", "A Bader charge is not an oxidation state: in a salt it's usually smaller, and in an alloy it also counts how the atoms share the space.", "Our own script averages the atoms' charges, and gives any maximum of the density on a bond between two like atoms of a non-metal or metalloid to those atoms.", "The remaining notes are on the crystal's structure and ground state.", "In our tests on oxides of divalent Mn or Ni, the gap in r²SCAN with a U was mostly too narrow, by up to 1.8 eV.", "r²SCAN+U can choose the wrong magnetic order, or give one to a crystal that really has none."], "caution": "The crystal's structure or ground state is in some doubt; see the notes after the results.", "structure": {"cell": {"a": 4.402, "b": 7.004, "c": 9.156, "beta": 90.37}, "sites": [["Ni", "2a", 0, 0, 0], ["Sc", "4e", 0.0013, 0.0944, 0.3392], ["B", "4e", 0.462, 0.5935, 0.6681], ["B", "4e", 0.472, 0.2293, 0.58], ["O", "4e", 0.217, 0.0939, 0.8261], ["O", "4e", 0.2391, 0.1009, 0.5331], ["O", "4e", 0.317, 0.0986, 0.1451], ["O", "4e", 0.3185, 0.6616, 0.8041], ["O", "4e", 0.3325, 0.7121, 0.5459]], "relaxed_in": "r²SCAN+U (U = 2.4 eV on Ni)", "starting_structure": "a guess, made by putting other elements into another crystal's structure, and relaxing or resizing it with learned potentials"}, "values": {"mean_charges_e": {"Ni": 1.32, "Sc": 2.16, "B": 2.43, "O": -1.54}, "charges_of_unlike_sites_e": {"O1": -1.51, "O2": -1.47, "O3": -1.55, "O4": -1.59, "O5": -1.56}, "mean_basin_volumes_Å3": {"Ni": 8.5, "Sc": 8.5, "B": 1.2, "O": 11.1}}, "ground_state": {"method": "r²SCAN+U", "program": "our DFT code", "energy_above_hull_meV_per_atom": 0, "magnetic_order": "ferromagnetic", "kind_of_order_is_decided_in_this_method": false}, "notes_on_the_results": {"notes": ["The remaining notes are on the crystal's structure and ground state.", "The magnetic order is undecided, since the lowest states are too close to rank with confidence.", "The gap depends on the order: in r²SCAN+U and on the same k-points, another state, with opposed spins and no net moment, has a gap that is 0.13 eV wider."]}, "run_times": {"this_property": ["Our DFT code, r²SCAN+U single point with Bader charges (34 atoms, 144 k-points, spin-polarised): 81 s on 16 vCPUs (AMD EPYC)."]}}